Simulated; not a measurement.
{"series": "Ti(N(CH3)2)Cl2* → Ti(N(CH3)2)Cl* + Cl*, on the clean faces of conductors", "what_changes": "the face", "about": "These values are gathered from the members' own records, and the series may have further members that aren't given here. A pair of members is compared in the methods that have both. The methods disagree on it if two put it in opposite orders, each by more than any stated margin, and it's otherwise too close to tell if one is within that margin. Signs are counted likewise. A percentage is null where the mean size is within the margin. Agreement between methods doesn't show that they're right.", "quantities": [{"quantity": "the reaction's energy, in eV", "methods_and_checks": ["Plane-wave PAW DFT. rev-vdW-DF2 made the structures and vibrations, from starts that learned potentials proposed, and r²SCAN+rVV10, optB88-vdW and RPBE are single points on those structures. optB88-vdW is close kin to rev-vdW-DF2, so their agreement shows little, and RPBE has no dispersion, so it binds large fragments too weakly. A star marks what is adsorbed. Each fragment is alone in its cell on a clean face, where a film that grows is crowded and rough. Energies are electronic, with no zero-point energy unless they say so. Against 9 binding energies of H, O and small molecules on Ru, Rh and Ir, derived from measurements, the mean absolute error was 0.33 eV (29% of the mean size) in rev-vdW-DF2, 0.49 (43%) in r²SCAN+rVV10, 0.33 (29%) in optB88-vdW and 0.29 (25%) in RPBE. In rev-vdW-DF2, all of them were too strong. RPBE's error is mostly that of NH₃ and two alkanes, which it binds too weakly or not at all. In rev-vdW-DF2, 7 differences between them of over 0.2 eV (0.61 on average) were 25% off, and 100% had the right sign. So rev-vdW-DF2 missed our pass mark (0.2 eV and 25%, with differences under 50% off and 85% right in sign). Trends between faces are barely tested. No measured case had a halogen, a precursor or a large ligand, or was on Mo or a compound. In all 26 whole reactions that were checked against tabulated enthalpies (of metal halides, carbonyls and RuO₄), all four methods put the way from the gaseous precursor to the film too far uphill, by a mean 1.6 to 1.9 eV a molecule (47% to 57% of the mean size). Their spread doesn't show this error, and how it's shared among the steps is unknown."], "members": [{"member": "Al₃Ti(110)", "note": "Ti(N(CH3)2)Cl* has a moment in r²SCAN+rVV10 that differs from rev-vdW-DF2's by over 2 μB, so that energy may include the slab's own magnetism. Ti(N(CH3)2)Cl* had the program's warning on its electronic state: unconfirmed state.", "rev-vdW-DF2": 0.38, "r²SCAN+rVV10": 0.26, "optB88-vdW": 0.39, "RPBE": 0.24}, {"member": "C49-TiSi₂(021)", "rev-vdW-DF2": -0.6, "r²SCAN+rVV10": -0.66, "optB88-vdW": -0.46, "RPBE": -0.24}, {"member": "C54-TiSi₂(111)", "rev-vdW-DF2": 0.28, "r²SCAN+rVV10": 0.3, "optB88-vdW": 0.36, "RPBE": 0.25}, {"member": "C54-TiSi₂(131)", "rev-vdW-DF2": 0.01, "r²SCAN+rVV10": 0.06, "optB88-vdW": -0.02, "RPBE": -0.09}, {"member": "TiN(100)", "rev-vdW-DF2": 0.75, "r²SCAN+rVV10": 0.62, "optB88-vdW": 0.69, "RPBE": 0.53}, {"member": "Ti₅Si₃(0001)", "note": "Ti(N(CH3)2)Cl2* has no spin in r²SCAN+rVV10, which would make the slab a stronger magnet. Its energy includes rev-vdW-DF2's change with spin less the clean slab's, of -0.04 eV. Ti(N(CH3)2)Cl2* had the program's warning on its electronic state: unconfirmed state. Ti(N(CH3)2)Cl* has no spin in r²SCAN+rVV10, which would make the slab a stronger magnet. Its energy includes rev-vdW-DF2's change with spin less the clean slab's, of -0.04 eV. Ti(N(CH3)2)Cl* had the program's warning on its electronic state: unconfirmed state. Cl* has no spin in r²SCAN+rVV10, which would make the slab a stronger magnet. Its energy includes rev-vdW-DF2's change with spin less the clean slab's, of -0.03 eV. Cl* had the program's warning on its electronic state: unconfirmed state.", "rev-vdW-DF2": -0.49, "r²SCAN+rVV10": -0.48, "optB88-vdW": -0.41, "RPBE": -0.33}, {"member": "γ-TiAl(110)", "note": "Ti(N(CH3)2)Cl* has a moment, but r²SCAN+rVV10 would make the whole slab a magnet. So that method ran without spin, and its energy includes rev-vdW-DF2's change with spin, of -0.02 eV. Ti(N(CH3)2)Cl* has a moment in RPBE that differs from rev-vdW-DF2's by over 2 μB, so that energy may include the slab's own magnetism.", "rev-vdW-DF2": 0.44, "r²SCAN+rVV10": 0.53, "optB88-vdW": 0.45, "RPBE": 0.28}], "agreement": {"margin": 0.05, "all methods but RPBE": {"on_each_member's_sign": {"agree": 6, "disagree": 0, "too_close_to_tell": 1}, "on_each_pair's_order": {"agree": 19, "disagree": 0, "too_close_to_tell": 2}}, "all methods": {"on_each_member's_sign": {"agree": 6, "disagree": 1}, "on_each_pair's_order": {"agree": 17, "disagree": 1, "too_close_to_tell": 3}}, "r²SCAN+rVV10 against rev-vdW-DF2": {"on_each_member's_sign": {"agree": 6, "disagree": 0, "too_close_to_tell": 1}, "on_each_pair's_order": {"agree": 20, "disagree": 0, "too_close_to_tell": 1}, "mean_difference": -0.02, "mean_absolute_difference_as_percent_of_the_mean_size": 16.3, "mean_absolute_difference_in_changes_between_members_as_percent_of_their_mean_size": 17.2}, "optB88-vdW against rev-vdW-DF2": {"on_each_member's_sign": {"agree": 6, "disagree": 0, "too_close_to_tell": 1}, "on_each_pair's_order": {"agree": 19, "disagree": 0, "too_close_to_tell": 2}, "mean_difference": 0.0329, "mean_absolute_difference_as_percent_of_the_mean_size": 13.9, "mean_absolute_difference_in_changes_between_members_as_percent_of_their_mean_size": 14.2}, "RPBE against rev-vdW-DF2": {"on_each_member's_sign": {"agree": 6, "disagree": 0, "too_close_to_tell": 1}, "on_each_pair's_order": {"agree": 17, "disagree": 1, "too_close_to_tell": 3}, "mean_difference": -0.0186, "mean_absolute_difference_as_percent_of_the_mean_size": 39.7, "mean_absolute_difference_in_changes_between_members_as_percent_of_their_mean_size": 39.6}}}, {"quantity": "the barrier, as the rise from the reactants to the highest of them, the top and the products, in eV", "methods_and_checks": ["Plane-wave PAW DFT. rev-vdW-DF2 made the structures and vibrations, from starts that learned potentials proposed, and r²SCAN+rVV10, optB88-vdW and RPBE are single points on those structures. optB88-vdW is close kin to rev-vdW-DF2, so their agreement shows little, and RPBE has no dispersion, so it binds large fragments too weakly. A star marks what is adsorbed. Each fragment is alone in its cell on a clean face, where a film that grows is crowded and rough. Energies are electronic, with no zero-point energy unless they say so. Against 15 barriers of small molecules on Ru, Rh, Ir and NiAl, derived from measurements (three are those of functionals that match molecular beams, one of them RPBE), the mean absolute error was 0.41 eV (46% of the mean size) in rev-vdW-DF2, 0.50 (55%) in r²SCAN+rVV10, 0.35 (39%) in optB88-vdW and 0.16 (18%) in RPBE. On average rev-vdW-DF2 put the 7 from the gas 0.56 eV (77%) too low, the 5 splittings on the surface 0.29 eV (31%) too low and the 3 recombinations 0.28 eV (22%) too high. In rev-vdW-DF2, 29 differences between them of over 0.2 eV (0.87 on average) were 58% off, and 86% had the right sign. So rev-vdW-DF2 missed our pass mark (0.2 eV and 25%, with differences under 50% off and 85% right in sign). RPBE met it. Trends between faces are barely tested. No measured case had a halogen, a precursor or a large ligand, or was on Mo or a silicide. In all 26 whole reactions that were checked against tabulated enthalpies (of metal halides, carbonyls and RuO₄), all four methods put the way from the gaseous precursor to the film too far uphill, by a mean 1.6 to 1.9 eV a molecule (47% to 57% of the mean size). Their spread doesn't show this error, and how it's shared among the steps is unknown."], "members": [{"member": "Al₃Ti(110)", "note": "Ti(N(CH3)2)Cl* has a moment in r²SCAN+rVV10 that differs from rev-vdW-DF2's by over 2 μB, so that energy may include the slab's own magnetism. Ti(N(CH3)2)Cl* had the program's warning on its electronic state: unconfirmed state. The top has a moment in r²SCAN+rVV10 that differs from rev-vdW-DF2's by over 2 μB, so that energy may include the slab's own magnetism.", "rev-vdW-DF2": 0.45, "r²SCAN+rVV10": 0.31, "optB88-vdW": 0.47, "RPBE": 0.43}, {"member": "C49-TiSi₂(021)", "rev-vdW-DF2": 0.13, "r²SCAN+rVV10": 0.13, "optB88-vdW": 0.22, "RPBE": 0.33}, {"member": "C54-TiSi₂(111)", "rev-vdW-DF2": 0.45, "r²SCAN+rVV10": 0.5, "optB88-vdW": 0.49, "RPBE": 0.39}, {"member": "C54-TiSi₂(131)", "rev-vdW-DF2": 0.87, "r²SCAN+rVV10": 0.95, "optB88-vdW": 0.85, "RPBE": 0.79}, {"member": "TiN(100)", "rev-vdW-DF2": 1.02, "r²SCAN+rVV10": 0.95, "optB88-vdW": 0.97, "RPBE": 0.95}, {"member": "Ti₅Si₃(0001)", "note": "Ti(N(CH3)2)Cl2* has no spin in r²SCAN+rVV10, which would make the slab a stronger magnet. Its energy includes rev-vdW-DF2's change with spin less the clean slab's, of -0.04 eV. Ti(N(CH3)2)Cl2* had the program's warning on its electronic state: unconfirmed state. Ti(N(CH3)2)Cl* has no spin in r²SCAN+rVV10, which would make the slab a stronger magnet. Its energy includes rev-vdW-DF2's change with spin less the clean slab's, of -0.04 eV. Ti(N(CH3)2)Cl* had the program's warning on its electronic state: unconfirmed state. Cl* has no spin in r²SCAN+rVV10, which would make the slab a stronger magnet. Its energy includes rev-vdW-DF2's change with spin less the clean slab's, of -0.03 eV. Cl* had the program's warning on its electronic state: unconfirmed state. The top has no spin in r²SCAN+rVV10, which would make the slab a stronger magnet. Its energy includes rev-vdW-DF2's change with spin less the clean slab's, of -0.02 eV. The top had the program's warning on its electronic state: changed order, unconfirmed state.", "rev-vdW-DF2": 0.41, "r²SCAN+rVV10": 0.45, "optB88-vdW": 0.44, "RPBE": 0.53}, {"member": "γ-TiAl(110)", "note": "Ti(N(CH3)2)Cl* has a moment, but r²SCAN+rVV10 would make the whole slab a magnet. So that method ran without spin, and its energy includes rev-vdW-DF2's change with spin, of -0.02 eV. Ti(N(CH3)2)Cl* has a moment in RPBE that differs from rev-vdW-DF2's by over 2 μB, so that energy may include the slab's own magnetism. The top has a moment, but r²SCAN+rVV10 would make the whole slab a magnet. So that method ran without spin, and its energy includes rev-vdW-DF2's change with spin, of -0.04 eV. The top has a moment in RPBE that differs from rev-vdW-DF2's by over 2 μB, so that energy may include the slab's own magnetism.", "rev-vdW-DF2": 0.5, "r²SCAN+rVV10": 0.59, "optB88-vdW": 0.49, "RPBE": 0.41}], "agreement": {"margin": 0.05, "all methods but RPBE": {"on_each_member's_sign": {"agree": 7, "disagree": 0}, "on_each_pair's_order": {"agree": 14, "disagree": 0, "too_close_to_tell": 7}}, "all methods": {"on_each_member's_sign": {"agree": 7, "disagree": 0}, "on_each_pair's_order": {"agree": 14, "disagree": 1, "too_close_to_tell": 6}}, "r²SCAN+rVV10 against rev-vdW-DF2": {"on_each_member's_sign": {"agree": 7, "disagree": 0}, "on_each_pair's_order": {"agree": 15, "disagree": 0, "too_close_to_tell": 6}, "mean_difference": 0.00714, "mean_absolute_difference_as_percent_of_the_mean_size": 12.3, "mean_absolute_difference_in_changes_between_members_as_percent_of_their_mean_size": 28.6}, "optB88-vdW against rev-vdW-DF2": {"on_each_member's_sign": {"agree": 7, "disagree": 0}, "on_each_pair's_order": {"agree": 15, "disagree": 0, "too_close_to_tell": 6}, "mean_difference": 0.0143, "mean_absolute_difference_as_percent_of_the_mean_size": 6.8, "mean_absolute_difference_in_changes_between_members_as_percent_of_their_mean_size": 15.9}, "RPBE against rev-vdW-DF2": {"on_each_member's_sign": {"agree": 7, "disagree": 0}, "on_each_pair's_order": {"agree": 15, "disagree": 1, "too_close_to_tell": 5}, "mean_difference": 0.0, "mean_absolute_difference_as_percent_of_the_mean_size": 16.7, "mean_absolute_difference_in_changes_between_members_as_percent_of_their_mean_size": 36.3}}}]}